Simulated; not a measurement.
{"series": "Guests making the same hops into vacancies of amorphous Ir₄₅Ta₅₅, in which only the guest changes", "guest": "Sn", "host": "amorphous Ir₄₅Ta₅₅", "what": "One Sn atom on a site of Ir or Ta, hopping into a vacancy of that site's element beside it. A real glass needn't diffuse by vacancies, which can close up, above all when it's warm.", "method": "Plane-wave PAW DFT in our DFT code, in neutral cells at the host's own lattice, with a Gaussian smearing of 0.1 eV and no vibrational terms. r²SCAN relaxed the atoms to about 0.025 eV/Å, and ran climbing-image elastic bands to 0.06, at the one k-point (¼, ¼, ¼) and without the program's default test that a top has only one unstable direction. Its energies are single points with a search for lower electronic states, on a shifted 2×2×2 mesh, with a smooth cutoff centred on 570 eV, and are extrapolated to no smearing. PBEsol and RPBE have the same structures, scaled to the host's volume in that functional, with no relaxation or search of their own, so a very low barrier can come out negative. They start from r²SCAN's state, or for a foreign guest from V to Ni afresh, with a moment on it.", "search": "The learned potential PET-MAD-S 1.6 tried 24 random vacancies, each with up to three of its nearest like atoms. 20 stayed open at both ends of a hop with a barrier, and each took its easiest such hop. r²SCAN ran 12 of them for the host's own atom, and these are among those that it confirmed. So they aren't a fair sample of all its sites, and probably favour that atom over a guest. A guest starts from that atom's band. The potential also relaxed three bowed paths for it, and r²SCAN ran the lowest that went another way, if that was about as low. Other neighbours' hops, and the vacancy's way back round the guest, weren't tried.", "definitions": "The substitution energy is that of exchanging a host atom for the guest, with both elements as reservoirs. It and the binding count from any lower state to which the host relaxed once its atom was put back (host_settled_by_eV). A vacancy's formation energy is against its own element too. The binding is positive where the guest makes the vacancy cheaper to form. The barrier is the path's top over its start. The activation over the host's own atom is the guest's barrier, less that atom's on the same hop and less the binding. An element's reference is its crystal, relaxed in each functional: white (β) Sn; face-centred cubic Ir; body-centred cubic Ta. A rate is (kT/h) exp(−barrier/kT), with that prefactor assumed, for a guest that is already at the start. It ignores the hop back, and so is no rate of diffusion. Neighbours lie within 0.45 Å of the sum of the two covalent radii. Charges and volumes are Bader's, and are null where the program warned of unstable basins at or beside the guest, and for Be, whose charges proved erratic. Moments are Hirshfeld's, and in a host that is otherwise no magnet a small one on the cell alone may be an artefact. atoms_near lists those within 3.6 Å of the guest, by their x, y and z from it in Å. band is at the one k-point, and gives each image's distance of the guest from its start in Å, and its energy in eV. Of the other bands, an unfinished one was usually stopped as too high, so its top is no saddle, and one to no well ends under 0.05 eV below its top. band's_warnings are the program's own codes. estimated_change_at_a_relaxed_volume_eV comes from the pressures and the bulk modulus, and isn't included in any value.", "lab_check": "This missed its check. In 14 cases in glasses of metals alone, changes between guests in the main method's mean activation over the host's own atom were set against those in measured activation energies of diffusion (Hahn et al., 1987; Dörner and Mehrer, 1991; Sharma et al., 1994; Faupel et al., 2003). They were off by a mean of 0.28 eV, or 99% of their measured size, and 3 of the 6 over 0.3 eV had the right sign. No barrier, binding, substitution energy or vacancy's energy was checked by itself.", "known_errors": "Sites differ, and one guest's barriers in one host scatter by a median 60% of their mean. A missed path leaves a barrier too high. Twice as many bowed paths from another seed moved 48 barriers by a mean of 0.000 eV (0.0% of their mean size). Going from the one k-point to the mesh moved 1309 barriers of voids and vacancies by a mean of 0.05 eV (5% of their mean size), and a 3×3×3 mesh then moved 16 voids' barriers by a mean of 0.02 eV (1% of their mean size). VASP's r²SCAN, on the same structures, differed from 23 barriers by a mean of 0.005 eV (0.5% of their mean size). The test of a top's order left 13 voids' barriers unchanged, 12 of them in metallic glasses. Three more, in trial cells of nitrides, gave no comparison, as the repeat found a lower start. No larger cell was tried.", "the_host": {"cells": "3 periodic cells with no surface, chosen from four or five for a low energy and no strong Bragg peak, though so small a cell can be partly ordered or demixed. Learned potentials quenched them from the melt (NEP89, under 1 GPa, at about 40 and 100 K/ps; PET-MAD-S 1.6 at about 70 K/ps). The learned PET-MAD-S 1.6 annealed each briefly and kept whichever of 630 or more local disturbances, swaps of unlike atoms among them, lowered it, and r²SCAN relaxed it to about zero stress. Such a glass can still settle further, and a deposited film can be more porous, less pure or crystalline.", "atoms_in_a_cell": {"Ir": 45, "Ta": 55}, "in_r²SCAN_without_spin": {"density_g_cm3": 18.39, "one_cell's_rough_bulk_modulus_GPa": 260, "states_at_the_Fermi_level_per_eV_and_atom": 0.63, "mean_Bader_charges_e": {"Ir": -1.43, "Ta": 1.17}}}, "over_the_hops": {"on_Ir_sites": {"substitution_energy_eV": {"count": 2, "mean": {"r²SCAN": 1.41, "PBEsol": 1.29, "RPBE": 1.45}, "r²SCAN's_range": [1.05, 1.77], "r²SCAN's_standard_error": 0.36, "methods'_agreement_beyond_0.05_eV": {"on_each_member's_sign": {"agree": 2, "disagree": 0}, "on_each_pair's_order": {"agree": 1, "disagree": 0}}}, "binding_to_the_vacancy_eV": {"count": 2, "mean": {"r²SCAN": 0.07, "PBEsol": 0.06, "RPBE": 0.09}, "r²SCAN's_range": [0.02, 0.11], "r²SCAN's_standard_error": 0.04, "methods'_agreement_beyond_0.05_eV": {"on_each_member's_sign": {"agree": 1, "disagree": 0, "too_close_to_tell": 1}, "on_each_pair's_order": {"agree": 0, "disagree": 0, "too_close_to_tell": 1}}}, "barrier_eV": {"count": 2, "mean": {"r²SCAN": 0.43, "PBEsol": 0.44, "RPBE": 0.38}, "r²SCAN's_range": [0.43, 0.43], "r²SCAN's_standard_error": 0.0, "methods'_agreement_beyond_0.05_eV": {"on_each_member's_sign": {"agree": 2, "disagree": 0}, "on_each_pair's_order": {"agree": 0, "disagree": 0, "too_close_to_tell": 1}}}, "activation_over_the_host's_own_atom_eV": {"count": 2, "mean": {"r²SCAN": -0.7, "PBEsol": -0.76, "RPBE": -0.69}, "r²SCAN's_range": [-0.99, -0.4], "r²SCAN's_standard_error": 0.29, "methods'_agreement_beyond_0.05_eV": {"on_each_member's_sign": {"agree": 2, "disagree": 0}, "on_each_pair's_order": {"agree": 1, "disagree": 0}}}}, "on_Ta_sites": {"substitution_energy_eV": {"count": 2, "mean": {"r²SCAN": 0.88, "PBEsol": 0.84, "RPBE": 1.0}, "r²SCAN's_range": [0.62, 1.15], "r²SCAN's_standard_error": 0.26, "methods'_agreement_beyond_0.05_eV": {"on_each_member's_sign": {"agree": 2, "disagree": 0}, "on_each_pair's_order": {"agree": 1, "disagree": 0}}}, "binding_to_the_vacancy_eV": null, "barrier_eV": null, "activation_over_the_host's_own_atom_eV": null}}, "hops": [{"hop": 1, "cell": 1, "between_sites_of": "Ta", "no_barrier": "The guest hardly rests at its start, as its path rises by under 0.05 eV, on the band or in the single points.", "no_binding": "The guest's places with and without the vacancy are 1.1 Å apart, so the difference between two sites might count as binding.", "substitution_energy_eV": {"r²SCAN": 0.62, "PBEsol": 0.65, "RPBE": 0.76}, "barrier_of_the_host's_own_atom_eV": {"r²SCAN": 0.3, "PBEsol": 0.21, "RPBE": 0.27}, "vacancy's_formation_energy_with_no_guest_eV": {"r²SCAN": 1.76, "PBEsol": 1.9, "RPBE": 1.63}, "in_r²SCAN": {"with_no_vacancy": {"distance_from_the_site_Å": 0.1, "neighbours": {"Ir": {"count": 5, "shortest_Å": 2.63, "mean_Å": 2.71}, "Ta": {"count": 6, "shortest_Å": 2.76, "mean_Å": 2.95}}, "charge_e": 0.16, "volume_Å³": 16.4, "moment_μB": 0.0}, "at_the_start": {"neighbours": {"Ir": {"count": 5, "shortest_Å": 2.61, "mean_Å": 2.84}, "Ta": {"count": 4, "shortest_Å": 2.84, "mean_Å": 3.04}}, "charge_e": 0.43, "volume_Å³": 18.8, "moment_μB": 0.0, "atoms_near": "Ir 1.27 1.98 -1.13; Ir 1.50 -2.28 -0.40; Ta -1.43 -2.21 1.06; Ir -0.26 1.75 2.26; Ir -1.27 2.56 -0.39; Ta -2.71 0.41 1.06; Ta 3.01 0.13 -0.48; Ir -0.18 -0.89 2.93; Ta -0.90 -2.71 -1.75; Ir 2.34 2.08 1.27; Ir -3.00 -1.31 -1.09"}}}, {"hop": 2, "cell": 1, "between_sites_of": "Ta", "no_barrier": "The guest hardly rests at its start, as its path rises by under 0.05 eV, on the band or in the single points.", "no_binding": "The pair falls from its start with hardly any barrier, so that is no resting place.", "substitution_energy_eV": {"r²SCAN": 1.15, "PBEsol": 1.04, "RPBE": 1.23}, "barrier_of_the_host's_own_atom_eV": {"r²SCAN": 0.8, "PBEsol": 0.68, "RPBE": 0.75}, "vacancy's_formation_energy_with_no_guest_eV": {"r²SCAN": 2.48, "PBEsol": 2.58, "RPBE": 2.29}, "in_r²SCAN": {"with_no_vacancy": {"distance_from_the_site_Å": 0.1, "neighbours": {"Ir": {"count": 4, "shortest_Å": 2.7, "mean_Å": 2.83}, "Ta": {"count": 8, "shortest_Å": 2.78, "mean_Å": 2.93}}, "charge_e": -0.17, "volume_Å³": 17.8, "moment_μB": 0.0}, "at_the_start": {"neighbours": {"Ir": {"count": 4, "shortest_Å": 2.68, "mean_Å": 2.8}, "Ta": {"count": 8, "shortest_Å": 2.83, "mean_Å": 3.16}}, "charge_e": 0.21, "volume_Å³": 19.6, "moment_μB": 0.0, "atoms_near": "Ir 2.24 -0.49 -1.38; Ir -0.33 -0.84 2.55; Ta -1.75 1.92 -1.12; Ir -0.34 -0.26 -2.81; Ta 2.13 -1.48 1.30; Ta -2.72 0.09 1.16; Ir -1.08 1.96 1.94; Ta 0.80 2.96 0.56; Ta 1.15 2.11 -2.16; Ta 2.96 1.33 0.44; Ta 1.52 1.11 2.88; Ta -2.85 -1.04 -1.80"}}}, {"hop": 3, "cell": 2, "between_sites_of": "Ir", "barrier_eV": {"r²SCAN": 0.43, "PBEsol": 0.46, "RPBE": 0.37}, "end_over_start_eV": {"r²SCAN": -0.59, "PBEsol": -0.43, "RPBE": -0.53}, "substitution_energy_eV": {"r²SCAN": 1.77, "PBEsol": 1.63, "RPBE": 1.78}, "binding_to_the_vacancy_eV": {"r²SCAN": 0.11, "PBEsol": 0.07, "RPBE": 0.16}, "activation_over_the_host's_own_atom_eV": {"r²SCAN": -0.99, "PBEsol": -1.05, "RPBE": -0.98}, "barrier_of_the_host's_own_atom_eV": {"r²SCAN": 1.31, "PBEsol": 1.44, "RPBE": 1.19}, "vacancy's_formation_energy_with_no_guest_eV": {"r²SCAN": 3.1, "PBEsol": 3.02, "RPBE": 2.92}, "log10_of_the_hop's_rate_per_s": {"100 °C": {"r²SCAN": 7.1, "PBEsol": 6.7, "RPBE": 7.9, "spread": 1.2}, "400 °C": {"r²SCAN": 9.9, "PBEsol": 9.7, "RPBE": 10.4, "spread": 0.7}}, "in_r²SCAN": {"with_no_vacancy": {"distance_from_the_site_Å": 0.1, "neighbours": {"Ir": {"count": 6, "shortest_Å": 2.64, "mean_Å": 2.8}, "Ta": {"count": 6, "shortest_Å": 2.81, "mean_Å": 2.9}}, "charge_e": 0.18, "volume_Å³": 16.1, "moment_μB": 0.0}, "at_the_start": {"neighbours": {"Ir": {"count": 3, "shortest_Å": 2.68, "mean_Å": 2.73}, "Ta": {"count": 6, "shortest_Å": 2.77, "mean_Å": 2.89}}, "charge_e": -0.21, "volume_Å³": 20.1, "moment_μB": 0.0, "atoms_near": "Ir -2.10 -1.57 0.56; Ir 0.97 2.37 0.83; Ta 2.55 -0.49 0.95; Ir -0.15 -1.64 2.29; Ta 0.84 1.99 -1.82; Ta 0.62 -2.76 -0.27; Ta -1.43 -0.71 -2.42; Ta -2.80 0.88 0.10; Ta 0.67 0.70 2.92; Ir -1.34 3.06 -0.50; Ir -1.42 2.25 2.19"}, "at_the_top": {"neighbours": {"Ir": {"count": 2, "shortest_Å": 2.89, "mean_Å": 3.02}, "Ta": {"count": 8, "shortest_Å": 2.75, "mean_Å": 3.04}}, "charge_e": -0.32, "volume_Å³": 21.7, "moment_μB": 0.0, "atoms_near": "Ta -0.01 2.67 -0.66; Ta -0.22 -2.54 1.08; Ta 1.62 -0.35 2.25; Ta -2.47 -0.61 -1.24; Ir 1.96 1.35 -1.65; Ta 2.11 -1.42 -1.69; Ta -0.17 0.18 -3.09; Ir 0.10 2.47 1.96; Ta -0.39 -2.88 -1.90; Ta 2.66 2.11 0.93; Ir -2.28 1.92 -1.89; Ir -2.84 -1.32 1.69"}, "moving_most_across_the_top": "the guest", "at_the_end": {"neighbours": {"Ir": {"count": 1, "shortest_Å": 2.8, "mean_Å": 2.8}, "Ta": {"count": 9, "shortest_Å": 2.76, "mean_Å": 2.91}}, "charge_e": -0.8, "volume_Å³": 22.2, "moment_μB": 0.0}, "jump_Å": 2.3, "neighbours_left_behind": 5, "other_atoms_that_moved_over_1_Å": [], "band": [[0.0, 0.0], [0.2, 0.02], [0.9, 0.32], [1.5, 0.37], [1.8, 0.36], [2.1, 0.2], [2.2, -0.2], [2.3, -0.36], [2.3, -0.45], [2.3, -0.55], [2.3, -0.64]], "moved_with_spin": false, "rise_in_the_cell's_pressure_from_start_to_top_GPa": 0.24, "estimated_change_at_a_relaxed_volume_eV": {"barrier": 0.0}}}, {"hop": 4, "cell": 3, "between_sites_of": "Ir", "barrier_eV": {"r²SCAN": 0.43, "PBEsol": 0.43, "RPBE": 0.4}, "end_over_start_eV": {"r²SCAN": 0.22, "PBEsol": 0.22, "RPBE": 0.22}, "substitution_energy_eV": {"r²SCAN": 1.05, "PBEsol": 0.95, "RPBE": 1.13}, "binding_to_the_vacancy_eV": {"r²SCAN": 0.02, "PBEsol": 0.06, "RPBE": 0.03}, "activation_over_the_host's_own_atom_eV": {"r²SCAN": -0.4, "PBEsol": -0.46, "RPBE": -0.4}, "barrier_of_the_host's_own_atom_eV": {"r²SCAN": 0.81, "PBEsol": 0.84, "RPBE": 0.77}, "vacancy's_formation_energy_with_no_guest_eV": {"r²SCAN": 2.31, "PBEsol": 2.32, "RPBE": 2.15}, "log10_of_the_hop's_rate_per_s": {"100 °C": {"r²SCAN": 7.1, "PBEsol": 7.1, "RPBE": 7.5, "spread": 0.4}, "400 °C": {"r²SCAN": 9.9, "PBEsol": 9.9, "RPBE": 10.2, "spread": 0.3}}, "in_r²SCAN": {"with_no_vacancy": {"distance_from_the_site_Å": 0.2, "neighbours": {"Ir": {"count": 4, "shortest_Å": 2.6, "mean_Å": 2.81}, "Ta": {"count": 8, "shortest_Å": 2.84, "mean_Å": 3.06}}, "charge_e": 0.01, "volume_Å³": 18.3, "moment_μB": 0.0}, "at_the_start": {"neighbours": {"Ir": {"count": 3, "shortest_Å": 2.62, "mean_Å": 2.81}, "Ta": {"count": 8, "shortest_Å": 2.85, "mean_Å": 3.08}}, "charge_e": -0.11, "volume_Å³": 20.2, "moment_μB": 0.0, "atoms_near": "Ir -0.19 -0.58 2.55; Ir -1.07 -1.20 -2.11; Ta 1.73 1.57 1.63; Ta 0.44 1.03 -2.62; Ta -0.56 -2.79 0.52; Ta -2.18 1.51 -1.28; Ta -1.10 2.07 1.80; Ir 2.22 2.05 -0.93; Ta 3.16 -0.60 -0.22; Ta 0.04 3.37 -0.45; Ta -3.21 0.28 1.33"}, "at_the_top": {"neighbours": {"Ir": {"count": 4, "shortest_Å": 2.61, "mean_Å": 3.0}, "Ta": {"count": 6, "shortest_Å": 2.74, "mean_Å": 2.99}}, "charge_e": 0.0, "volume_Å³": 20.0, "moment_μB": 0.0, "atoms_near": "Ir -1.95 -0.23 -1.72; Ta 2.71 0.24 0.33; Ta -1.55 -1.95 1.17; Ta -0.37 1.97 -2.14; Ta 1.20 -1.38 2.31; Ta 0.97 1.94 2.09; Ir -1.06 0.38 2.88; Ir 2.04 0.85 -2.18; Ir 1.39 2.85 -0.36; Ta 1.81 -1.94 -2.34; Ta -0.99 -2.74 -2.02; Ta 0.94 -3.46 -0.02"}, "moving_most_across_the_top": "the guest", "at_the_end": {"neighbours": {"Ir": {"count": 2, "shortest_Å": 2.63, "mean_Å": 2.73}, "Ta": {"count": 7, "shortest_Å": 2.72, "mean_Å": 2.93}}, "charge_e": -0.14, "volume_Å³": 19.9, "moment_μB": 0.0}, "jump_Å": 2.04, "neighbours_left_behind": 7, "other_atoms_that_moved_over_1_Å": [], "band": [[0.0, 0.0], [0.2, 0.05], [0.5, 0.22], [0.9, 0.4], [1.3, 0.5], [1.7, 0.39], [2.0, 0.3]], "moved_with_spin": false, "rise_in_the_cell's_pressure_from_start_to_top_GPa": 0.16, "estimated_change_at_a_relaxed_volume_eV": {"barrier": 0.0}}}], "run_times": ["r²SCAN relaxations and elastic bands in our DFT code, for a hop into a vacancy, 3 runs (99 atoms): 33 to 50 s each on one H200.", "searches for lower electronic states, and single points in r²SCAN, PBEsol and RPBE, in our DFT code, 6 runs (99 to 100 atoms): 58 to 162 s each on one H200.", "a search for paths on the learned potential PET-MAD-S 1.6, 4 runs (99 atoms): 153 to 514 s each on 4 vCPUs (AMD EPYC).", "r²SCAN relaxations and elastic bands in our DFT code, for a hop into a vacancy, 5 runs (99 atoms): 33 to 98 s each on one H100.", "searches for lower electronic states, and single points in r²SCAN, PBEsol and RPBE, in our DFT code, 9 runs (99 to 100 atoms): 57 to 169 s each on one H100.", "r²SCAN relaxations in our DFT code, of a guest on the host's site, 4 runs (100 atoms): 387 to 424 s each on 8 vCPUs (AMD EPYC 9755).", "r²SCAN relaxation of an element's crystal in our DFT code, 3 runs (1 to 2 atoms): 9 to 147 s each on 8 vCPUs (AMD EPYC, Intel Xeon).", "PBEsol relaxation of an element's crystal in our DFT code, 3 runs (1 to 2 atoms): 7 to 144 s each on 8 vCPUs (AMD EPYC, Intel Xeon).", "RPBE relaxation of an element's crystal in our DFT code, 3 runs (1 to 2 atoms): 7 to 37 s each on 8 vCPUs (AMD EPYC, AMD EPYC 9755)."]}